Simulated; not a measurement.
{"formula": "KLiSO4", "space_group": "P31c", "property": "band gap", "method": {"name": "HSE06, without phonons or spin–orbit coupling, but for the values that name the coupling", "program": "dft"}, "values": {"band_gap_eV": 7.27, "gap_type": "direct", "valence_top_at": "Γ", "conduction_bottom_at": "Γ", "least_direct_gap_eV": 7.27, "band_gap_with_spin_orbit_eV": 7.26}, "structure": {"cell": {"a": 5.11, "c": 8.705}, "sites": [["K", "2a", 0, 0, 0], ["Li", "2b", "1/3", "2/3", 0.1872], ["S", "2b", "1/3", "2/3", 0.7984], ["O", "2b", "1/3", "2/3", 0.9684], ["O", "6c", 0.0574, 0.3946, 0.7432]], "relaxed_in": "r²SCAN", "starting_structure": "a calculated one from the Materials Project"}, "ground_state": {"method": "r²SCAN", "program": "dft", "energy_above_hull_meV_per_atom": 0, "band_gap_eV": 6.11, "magnetic_order": "none"}, "notes_on_the_results": {"notes": ["The gap with spin–orbit coupling is HSE06's, less the 0.01 eV that the coupling takes from the gap in r²SCAN on this structure.", "The remaining notes are on the crystal's structure and ground state.", "The crystal's relaxation began in space group Cc with 14 atoms in the primitive cell, and ended within 0.03 Å of the higher symmetry of space group P31c."], "on_the_method": {"known_error": "In our tests on 19 crystals other than halides to which it gave over 6 eV, HSE06 missed the measured gap, mostly an edge of absorption, by 0.65 eV on average, and was usually too narrow."}}, "run_times": {"this_property": ["HSE06 single point with band energies (14 atoms, 30 k-points, bands at 1 k-point): 41 s on 16 vCPUs (Intel Xeon).", "r²SCAN+SOC single point with band energies (14 atoms, 48 k-points, with a search for the band edges): 1.9 min on 16 vCPUs (Intel Xeon).", "Together these used 41 vCPU-minutes.", "Of these, the runs added for a study of the band edges with spin–orbit coupling used 30 vCPU-minutes."]}}